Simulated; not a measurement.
{"formula": "CaNi2P4", "space_group": "Fddd", "property": "optical response and colour of a metal", "method": {"name": "r²SCAN", "program": "dft", "known_error": "In our tests on 21 metals, its reflectance near 633 nm missed the measured one by 4 percentage points in the median, but by 19 to 28 in copper, TiN and AuAl₂, and in an earlier test by 38 in VN."}, "notes": ["The spectrum is that of independent particles, without local fields or spin–orbit coupling. The free electrons' damping isn't calculated, but taken as 0.1 eV. The transitions between bands are smeared by 0.1 eV, and their lifetimes, which would smooth peaks and dips, are left out.", "A reflectance is a flat surface's at normal incidence, and the colour is that of its mirror reflection in daylight. They and ε are means over polarisations. The film is free-standing and has that mean ε, and the sunlight is AM1.5G. The sphere is far smaller than the wavelength, and a value for a range is a mean over photon energy.", "The lowest plasmon is taken as the first energy at which ε₁ rises through zero with an ε₂ under 2, or under 5 if that zero is sharp. The strongest peak of energy loss can lie far higher. Over 8 eV ε₁ often grazes zero, so the plasmon can be many eV wide, and another zero could have counted. Its energy hasn't been tested against measurement."], "structure": {"origin_choice": 2, "cell": {"a": 5.13, "b": 9.254, "c": 19.026}, "sites": [["Ca", "8a", 0.125, 0.125, 0.125], ["Ni", "16g", 0.125, 0.125, 0.5043], ["P", "32h", 0.064, 0.3172, 0.5693]], "relaxed_in": "r²SCAN", "starting_structure": "a calculated one, made by putting other elements into a structure from the Materials Project or the Crystallography Open Database and relaxing it with the learned potential PET-OMat"}, "values": {"unscreened_plasma_energy_of_free_electrons_eV": 2.99, "least_unscreened_plasma_energy_over_polarisations_eV": 2.47, "polarisation_of_plasmon_and_onset": "along b", "lowest_plasmon_eV": 18.62, "interband_onset_eV": null, "reflectance_percent": {"450 nm": 42, "550 nm": 39, "633 nm": 41, "650 nm": 41}, "permittivity_at_633_nm": {"ε1": 5.8, "ε2": 13}, "interband_ε2": {"0.5 eV": 33, "0.75 eV": 22, "1 eV": 19, "1.25 eV": 15, "1.5 eV": 13, "2 eV": 12, "3 eV": 12, "5 eV": 7.9}, "colour_CIELAB": {"L*": 69, "a*": 1, "b*": -2, "C*": 2}, "sunlight_absorbed_by_an_opaque_piece_percent": 55, "daylight_through_a_10_nm_film_percent": 35, "width_of_hyperbolic_range_eV": 0.0, "absorption_of_a_small_sphere_in_water_um2_per_um3": {"400 to 700 nm": 14, "700 to 1350 nm": 7.8}, "mean_interband_ε2_from_800_to_2500_nm": 19}, "ground_state": {"method": "r²SCAN", "program": "dft", "energy_above_hull_meV_per_atom": 29, "magnetic_order": "none"}, "notes_on_the_results": {"notes": ["The free electrons' plasma energy is 2.99 eV (3.0 along a, 3.5 along b and 2.5 along c). The plasmon is given for light polarised along b, where the crystal conducts best. That polarisation's ε₁ first rises through zero at 1.23 eV, but with an ε₂ of 12 that is too damped to count as a plasmon. The lowest zero that is sharp, or has little loss, is the plasmon at 18.62 eV.", "For light polarised along b, the ε₂ of the transitions between bands is already over 1 at 0.3 eV, the lowest energy that is looked at, so no onset is given. A clear window, in which it stays under 1 just above the plasmon, is looked for only where the plasmon lies under 5 eV.", "At 633 nm, depending on the polarisation, it reflects 43% along a, 43% along b and 35% along c, a contrast of 8 points.", "The absorption of a small sphere of it in water has no strong, clear peak between 0.5 and 5 eV, but rises to 49 μm² per μm³ by 5 eV. The sphere's plasmon needs ε₁ near −3.5 and a small ε₂.", "From 6.37 eV to 7.51 eV, ε₁ is negative for one polarisation and positive for another, and that is the widest of several such stretches. But to count as hyperbolic it has to be larger in size than ε₂ in both, and no such range is 0.05 eV wide. Within that stretch it comes nearest at 7.13 eV, where ε is −1.6 + 7.8i along a, 1.4 + 7.2i along b and −1.1 + 7.0i along c."]}, "run_times": {"this_property": ["r²SCAN single point with independent-particle optics (14 atoms, 320 k-points, 160-point k-mesh for the optics, 166 bands, k·p interpolation between the k-points): 2.0 min on 4 vCPUs (AMD EPYC)."]}}